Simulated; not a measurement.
{"formula": "MgCuAu4", "space_group": "C2/m", "property": "Mössbauer parameters", "of": {"nucleus": "197Au"}, "method": {"name": "r²SCAN", "program": "dft", "known_error": "Those of linear gold(I) were 11 to 38% too small, and those of square-planar gold(III) up to 1.9 mm/s off, most of all where the measured one is near zero."}, "notes": ["Spin–orbit coupling is left out, which can move the gradients at and beside Au. In our tests it moved some heavy elements' by next to nothing, and Bi's in Bi₂Se₃ by over half."], "values": {"sites": {"Au1": {"isomer_shift_mm_per_s": null, "quadrupole_splitting_mm_per_s": -0.8, "Vzz_1e21_V_per_m2": -7.24, "asymmetry": 0.54, "Vzz_axis": "at 44° to its shortest bond (to Cu)"}, "Au2": {"isomer_shift_mm_per_s": null, "quadrupole_splitting_mm_per_s": -0.96, "Vzz_1e21_V_per_m2": -8.49, "asymmetry": 0.63, "Vzz_axis": "at 45° to its shortest bond (to Cu)"}}}, "structure": {"cell": {"a": 9.502, "b": 3.661, "c": 5.985, "beta": 108.39}, "sites": [["Mg", "2a", 0, 0, 0], ["Cu", "2c", 0, 0, 0.5], ["Au", "4i", 0.3367, 0, 0.1761], ["Au", "4i", 0.3473, 0, 0.6646]], "relaxed_in": "r²SCAN", "starting_structure": "a calculated one from the Alexandria database"}, "ground_state": {"method": "r²SCAN", "program": "dft", "energy_above_hull_meV_per_atom": 39, "magnetic_order": "none"}, "notes_on_the_results": {"notes": ["The parameters are for atoms at rest. Velocities are for the γ ray of 77.3 keV. The splitting has the sign of eQVzz, for the ground level's tabulated quadrupole moment Q of +547 mb (Stone, IAEA, INDC(NDS)-0833, 2021). A site's number counts its element's sites in the structure's order.", "At Au1 the isomer shift comes out as +1.32 mm/s.", "At Au2 the isomer shift comes out as +1.50 mm/s.", "By Löwdin's projections in the DFT code, Au1's d orbitals hold 9.79 electrons, and dxy + dx²−y² − (dxz + dyz)/2 − dz² is +0.01, with z along the axis of Vzz; Au2's d orbitals hold 9.80 electrons, and dxy + dx²−y² − (dxz + dyz)/2 − dz² is +0.01, with z along the axis of Vzz. These counts move charge from anions to cations, so they compare only between sites with like neighbours, and to about 0.03 electron. A positive imbalance makes Vzz more positive, but uneven p orbitals, which aren't counted, often outweigh it.", "The isomer shift is against a source in Pt, from the density at the nucleus by a straight line that is fitted to the measured shifts of 12 sites. It misses those by nearly a fifth of their range, so the shift isn't given as a value."]}, "run_times": {"this_property": ["r²SCAN single point with electric field gradients (6 atoms, 4,200 k-points): 66 s on 16 vCPUs (Intel Xeon).", "r²SCAN single point with electric field gradients on a coarser k-mesh as a check (6 atoms, 1,944 k-points): 37 s on 4 vCPUs (Intel Xeon).", "r²SCAN single point (6 atoms, 972 k-points): 42 s on 4 vCPUs (AMD EPYC).", "Together these used 23 vCPU-minutes."]}}